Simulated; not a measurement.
{"formula": "BaPdGe2", "space_group": "Pmmn", "property": "relaxed structure and formation energy", "method": {"name": "r²SCAN", "program": "dft", "known_error": "On alloys and other crystals with few anions or none in our tests, it missed measured formation enthalpies by 0.05 eV per atom and volumes by 1.5% on average. Its competing phases and elements may have used any of our builds. Put on one zero, their energies agreed within 0.13 meV per atom in nine of ten, but about one magnetic run in fifty ended in another state."}, "notes": ["A learned potential took the relaxation's first steps, and DFT finished it. No distortion of lower symmetry was looked for, except any that an order of spins or orbitals brings, so the crystal may be unstable against one.", "The hull is built from a list of measured and predicted phases of these elements, in the same method. Most of those were relaxed by a learned potential and then loosely by DFT, which in a few left the potential's cell as it was.", "In our tests the cohesive energies of 22 transition metals missed by 0.4 eV per atom on average, and a compound carries its elements' errors in proportion.", "The states at the Fermi level are averaged over about 0.1 eV.", "The formation energy is relative to bcc Ba, fcc Pd (ferromagnetic in r²SCAN, unlike the real metal; the moments lower that metal by about 10 meV per Pd atom) and diamond Ge.", "Our list of phases has no other structure of this formula, so none was compared."], "structure": {"origin_choice": 2, "cell": {"a": 4.303, "b": 6.953, "c": 6.481}, "sites": [["Ba", "2a", 0.25, 0.25, 0.1302], ["Pd", "2b", 0.25, 0.75, 0.4151], ["Ge", "4e", 0.25, 0.0528, 0.6469]], "relaxed_in": "r²SCAN", "before_relaxation": {"source": "a calculated one from the Alexandria database", "space_group": "Pmmn", "origin_choice": 2, "cell": {"a": 4.296, "b": 7.058, "c": 6.504}, "sites": [["Ba", "2a", 0.25, 0.25, 0.1262], ["Pd", "2b", 0.25, 0.75, 0.4126], ["Ge", "4e", 0.25, 0.0478, 0.648]]}}, "values": {"formation_energy_eV_per_atom": -0.668, "energy_above_hull_meV_per_atom": 17, "cohesive_energy_eV_per_atom": 4.14, "band_gap_eV": 0.0, "states_at_fermi_level_per_eV_per_atom": 0.3, "unenhanced_sommerfeld_coefficient_mJ_per_K2_per_mol_of_atoms": 0.71, "density_g_per_cm3": 6.66, "volume_Å3_per_atom": 24.24, "magnetic_order": "none", "dimensions_of_bonding": 3, "is_polar": false, "nearest_neighbours_Å": {"Pd–Ge": 2.58, "Ba–Ge": 3.34}, "neighbours": {"Ba": "8 Ge (4 at 3.34, 2 at 3.42 and 2 at 3.62 Å) and 2 Pd at 3.65 Å", "Pd": "6 Ge (4 at 2.58 and 2 at 2.59 Å) and 2 Ba at 3.65 Å", "Ge": "3 Pd (2 at 2.58 and 1 at 2.59 Å), 3 Ge (1 at 2.74 and 2 at 2.97 Å) and 4 Ba (2 at 3.34, 1 at 3.42 and 1 at 3.62 Å)"}, "lowest_mixture_of_other_formulas": [{"formula": "BaPd2Ge2", "space_group": "Cmcm", "share_of_atoms": 0.625, "formation_energy_eV_per_atom": -0.717, "structure_is_from": "Alexandria"}, {"formula": "BaGe2", "space_group": "Pnma", "share_of_atoms": 0.375, "formation_energy_eV_per_atom": -0.631, "structure_is_from": "the Materials Project"}], "energy_above_that_mixture_meV_per_atom": 17}, "notes_on_the_results": {"notes": ["The relaxed crystal is itself among the listed phases, one from Alexandria.", "No moments survive from a start with parallel spins.", "Its electrons could fill whole bands, but these overlap the next by at least 1.95 eV."]}, "run_times": {"relaxation_and_ground_state": ["The learned potential PET-MAD, first guess at the structure, which DFT may not use (8 atoms): 13 s on 4 vCPUs (AMD EPYC).", "r²SCAN single point, 4 runs (8 atoms): from 6 s (200 k-points, light settings) to 25 s (480 k-points) on 4 vCPUs (AMD EPYC), summing to 53 s.", "r²SCAN relaxation, 2 runs (8 atoms): 13 s (192 k-points, 6 steps) and 16 s (480 k-points, 4 steps) on 16 vCPUs (AMD EPYC).", "r²SCAN single point with band energies (8 atoms, 224 k-points, bands at 219 k-points): 6 s on 16 vCPUs (AMD EPYC).", "Together these used 14 vCPU-minutes."]}}